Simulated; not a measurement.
{"formula": "Cd2MnPaO6", "space_group": "P-1", "property": "band gap", "method": {"name": "HSE06, without phonons or spin–orbit coupling, but for the values that name the coupling", "program": "dft", "known_error": "In our tests on 44 magnetic insulators of 3d metals, HSE06 missed the measured gap, mostly an edge of absorption, by 0.7 eV on average, and was usually too wide."}, "notes": ["Whether the gap is direct is judged in the zone of the magnetic cell, which is twice as large as the crystal's primitive cell and folds its bands.", "Excitations within a partly filled d shell can absorb light far below this gap.", "That is with the moments along c, and is only an estimate, since a magnet's band edges may be other states in the two methods.", "The remaining notes are on the crystal's structure and ground state.", "Few compounds of Pa have been made, so a missing competing phase is likelier than usual.", "r²SCAN+U can choose the wrong magnetic order, or give one to a crystal that really has none.", "With a U, an order of the d orbitals can distort a crystal far more than it really does."], "values": {"band_gap_eV": 3.13, "gap_type": "indirect", "least_direct_gap_eV": 3.3, "band_gap_with_spin_orbit_eV": 3.09, "sizes_of_the_largest_moments_within_atomic_spheres_μB": {"Mn": 3.37}}, "structure": {"cell": {"a": 5.443, "b": 5.559, "c": 5.812, "alpha": 117.42, "beta": 90.13, "gamma": 117.51}, "sites": [["Cd", "2i", 0.2648, 0.5501, 0.8314], ["Mn", "1a", 0, 0, 0], ["Pa", "1f", 0.5, 0, 0.5], ["O", "2i", 0.1256, 0.87, 0.2114], ["O", "2i", 0.2371, 0.8985, 0.769], ["O", "2i", 0.379, 0.5215, 0.2498]], "relaxed_in": "r²SCAN+U (U = 1.7 eV on Mn)", "starting_structure": "a calculated one from the Alexandria database"}, "ground_state": {"method": "r²SCAN+U", "program": "dft", "energy_above_hull_meV_per_atom": 83, "band_gap_eV": 1.7, "band_gap_with_spin_orbit_eV": 1.66, "magnetic_order": "antiferromagnetic"}, "notes_on_the_results": {"notes": ["The gap with spin–orbit coupling is HSE06's, less the 0.04 eV that the coupling takes from the gap in r²SCAN+U on this structure.", "The remaining notes are on the crystal's structure and ground state.", "The crystal's relaxation began in space group R-3 with 10 atoms in the primitive cell, and didn't keep that symmetry."]}, "run_times": {"this_property": ["HSE06 single point with band energies (20 atoms, 36 k-points, bands at 8 k-points, spin-polarised): 19 min on 16 vCPUs (Intel Xeon)."]}}